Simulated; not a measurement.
{"formula": "AlCrMoO6", "space_group": "P4_2nm", "property": "altermagnetism and spin splitting", "method": {"name": "r²SCAN+U (U = 1 eV on Cr and 2.7 eV on Mo)", "program": "dft", "known_error": "Its classing of a given order agreed with a second analysis for all 137 antiferromagnets in our tests, and r²SCAN overstated the largest splitting by 40% in the one metal that we set against photoemission (Yang et al., arXiv:2405.12575)."}, "notes": ["These values belong to the calculated collinear order, which may well not be the real one, and another order would have others.", "The remaining notes are on the crystal's structure and ground state.", "In our tests on oxides, the gap in r²SCAN with a U missed measured ones by 0.5 eV on average, and was about as often too wide as too narrow.", "r²SCAN+U can choose the wrong magnetic order, or give one to a crystal that really has none."], "values": {"is_altermagnet": true, "largest_spin_moment_within_a_sphere_μB": 2.36, "wave_type": "d", "mean_splitting_in_the_top_1_eV_of_filled_states_eV": 0.074, "mean_splitting_in_the_bottom_1_eV_of_empty_states_eV": 0.054, "largest_splitting_in_those_filled_states_eV": 0.265, "is_clearly_below_other_sorts_of_order": false, "best_other_order_less_best_altermagnet_meV_per_magnetic_atom": 0.0}, "structure": {"cell": {"a": 4.533, "c": 8.722}, "sites": [["Al", "2a", 0, 0, 0], ["Cr", "2a", 0, 0, 0.3298], ["Mo", "2a", 0, 0, 0.663], ["O", "4c", 0.191, 0.191, 0.8325], ["O", "4c", 0.1969, 0.1969, 0.1598], ["O", "4c", 0.2025, 0.2025, 0.5061]], "relaxed_in": "r²SCAN+U (U = 1 eV on Cr and 2.7 eV on Mo)", "starting_structure": "a calculated one from the Alexandria database"}, "ground_state": {"method": "r²SCAN+U", "program": "dft", "energy_above_hull_meV_per_atom": 33, "magnetic_order": "antiferromagnetic"}, "notes_on_the_results": {"notes": ["In the calculated order, spins are parallel out to 4.53 Å, and opposed in all of the Cr–Cr pairs at 5.41 Å and in none at 6.41 Å. The real crystal's pattern can be another.", "It is an altermagnet, of d-wave type. No translation or inversion takes one spin's atoms to the other's, but a fourfold screw rotation does. So the two spins' bands are split, with a sign that changes across two surfaces through Γ. Of the orders that were searched, the best that isn't an altermagnet lies within 0.5 meV per Cr of it, which is too close to rank. That compares the best order of each sort on the structure and k-points of the search's rougher runs, and so leaves out what each gains by relaxing. An order that alternates from cell to cell is no altermagnet. For each of the 5 distinct ways to double the cell, the one that is most like this order was also run, with no atom moved from this order's own relaxed structure. The lowest of those, which alternates across the (101) planes, lies 1.1 meV per Cr higher. The energy that is given for the best other order counts the lowest of the doubled cells too.", "The splittings leave out spin–orbit coupling, and are between each band and the same band of the other spin at its k-point. A mean splitting is over a mesh of 1,009 k-points that is skewed to keep off the planes where symmetry allows no splitting. The largest splitting found in the top 1 eV of the filled states is 0.26 eV, between −0.40 and −0.13 eV from the valence top, at a point near k = (0.28, 0.25, 0.11). Bands are paired in order of energy, which understates a splitting where they cross. Here k is in the reciprocal axes of the conventional cell."]}, "run_times": {"this_property": ["r²SCAN+U single point with band energies (18 atoms, 192 k-points, bands at 504 k-points, spin-polarised): 60 s on 16 vCPUs (AMD EPYC).", "r²SCAN+U single point (18 atoms, 128 k-points, spin-polarised): 39 s on 4 vCPUs (AMD EPYC).", "r²SCAN+U single point, 5 runs (36 atoms, 64 k-points, spin-polarised): 14 to 27 s each on 16 vCPUs (AMD EPYC), summing to 97 s.", "Together these used 44 vCPU-minutes."]}}